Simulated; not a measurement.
{"formula": "InAlN2", "space_group": "Pmc2_1", "property": "point defect", "of": {"defect": "interstitial H"}, "method": {"name": "DD-RSH-CAM supercell at one k-point, with the atoms held where r²SCAN left them after a search in PBEsol, and corrected for its size", "program": "VASP 6.6.1, with our DFT code for the band gap and the permittivities, and pydefect 0.10.1 for the correction", "known_error": "Hydrogen's levels were 0.13 eV from measured ones on average in eight semiconductors."}, "notes": ["Charges from +1 to −1 were calculated, in a supercell of 64 atoms whose images lie 10.3 Å apart. There, at one mean-value k-point, away from Γ, VASP relaxed twelve defect structures with PBEsol, and then, with r²SCAN, the best at each charge that the defect held. A relaxation stops, often at its first step in the second functional, once it is predicted to gain under 4 meV more in the first or 8 meV in the second, and that gain is counted. One that runs out of steps may have up to 50 meV left. The size correction (after Kumagai and Oba) uses a static permittivity of 9.6 to 11.0 by axis.", "VASP then ran DD-RSH-CAM on four of the defect's structures and on the perfect cell, with the atoms held. Those are the states that were stable in r²SCAN or might become so, and the hybrid hasn't tested any other charge. The valence-band top is the perfect cell's highest level, moved by r²SCAN's step from its k-point to the true top, and the gap of 2.9 eV is DD-RSH-CAM's by our DFT code. DD-RSH-CAM's share of exact exchange falls from 100% at short range to 18% at long range, which is the inverse of the crystal's electronic permittivity, and is half way between at 0.4 Å.", "Only its likeliest places were calculated, so a lower one may have been missed. Only the nearest neighbours are listed, so longer bonds may be left out.", "A shallow level's depth isn't the hybrid's own, since the model takes its mass and permittivity from the study in r²SCAN.", "The remaining notes are on the crystal's structure and ground state.", "The gap in r²SCAN is typically 20 to 30% too narrow, by our tests."], "caution": "Some of these results are doubtful; see the notes after them.", "values": {"host_band_gap_eV": 2.89, "stable_charges": [1, 0], "transition_levels": [{"charges": "+1/0", "above_valence_band_eV": 2.86, "below_conduction_band_eV": 0.03, "kind": "shallow donor"}]}, "structure": {"cell": {"a": 3.294, "b": 5.771, "c": 5.372}, "sites": [["In", "2a", 0, 0.176, 0], ["Al", "2b", 0.5, 0.3394, 0.4984], ["N", "2a", 0, 0.1893, 0.5937], ["N", "2b", 0.5, 0.3659, 0.1484]], "relaxed_in": "r²SCAN", "starting_structure": "an ordered model of a disordered alloy, made by putting other elements into a structure from the Materials Project or the Crystallography Open Database and relaxing it with the learned potential PET-OMat"}, "ground_state": {"method": "r²SCAN", "program": "our DFT code", "energy_above_hull_meV_per_atom": 39, "magnetic_order": "none"}, "notes_on_the_results": {"notes": ["As the Fermi level rises through the gap, the defect's charge goes from +1 to 0. (+1/0) is shallow: no deeper state of its electron was found, and a hydrogen-like model with a calculated band mass of 0.21 free-electron masses binds it by roughly 0.028 eV. No negative state was found to be stable in the gap (though the crossing (+1/−1) lies only 0.10 eV inside the conduction band).", "Counting from the valence-band top, the study from r²SCAN's energies, in HSE06's gap of 2.5 eV, has (+1/0) shallow, about 0.028 eV from the conduction-band bottom by a hydrogen-like model.", "At a charge of +1, it has 1 N at 1.04 Å.", "These further numbers aren't settled. Another state at a charge of 0 isn't counted, since some of the charge is in a band. If it is counted, then by DD-RSH-CAM's own states, at +1, 0 and −1, (+1/0) lies 0.43 eV inside the conduction band. The energy of so spread an electron depends on the cell. At its one k-point, the perfect crystal's lowest empty level lies 1.02 eV above the conduction-band bottom, and the electron gains up to 0.35 eV by exchange with itself.", "The remaining notes are on the crystal's structure and ground state.", "Another structure of this formula, one from the Materials Project in space group Pna2_1, lies 26 meV per atom below the crystal."]}, "run_times": {"this_property": ["Our DFT code, r²SCAN DFPT permittivity and Born charges with their ground state (8 atoms, 144 k-points, further k-points of its own for the field's response): 15 s on 16 vCPUs (AMD EPYC).", "Our DFT code, RPA@r²SCAN dielectric matrix at one q-point with its ground state (8 atoms, 4 k-points, 917 empty bands, 150 eV screening cutoff): 14 s on 16 vCPUs (AMD EPYC).", "Our DFT code, DD-RSH-CAM single point (8 atoms, 108 k-points): 25 s on 16 vCPUs (AMD EPYC).", "Our DFT code, DD-RSH-CAM's screened stand-in single point with band energies (8 atoms, 108 k-points, bands at 2 k-points): 31 s on 16 vCPUs (AMD EPYC).", "Our DFT code, r²SCAN single point (8 atoms, 90 k-points): 6 s on 4 vCPUs (AMD EPYC).", "Our DFT code, HSE06 single point with band energies (8 atoms, 108 k-points, bands at 2 k-points): 31 s on 16 vCPUs (AMD EPYC).", "Our DFT code, r²SCAN single point with band energies (8 atoms, 250 k-points, bands at 4 k-points): 8 s on 4 vCPUs (AMD EPYC).", "Our DFT code, r²SCAN DFPT Γ-point phonons, permittivity and Born charges with their ground state (8 atoms, 144 k-points, further k-points of its own for the field's response): 22 s on 16 vCPUs (AMD EPYC).", "pydefect, finite-size charge corrections, 17 runs: 2 to 3 s each on 4 vCPUs (AMD EPYC), summing to 37 s.", "Its runs, timed or not, include those on the perfect crystal, and the semilocal search for the defect's structures."]}}